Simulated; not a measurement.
{"formula": "ErPdSb", "space_group": "F-43m", "property": "Pockels effect", "method": {"name": "r²SCAN perturbation theory for χ⁽²⁾, the Raman tensors, the Born charges and the vibrations at Γ, in a clamped cell at 0 K and at low optical frequency", "program": "Our DFT code, with our own scripts for combining those by Veithen, Gonze and Ghosez's formula", "known_error": "The error of these figures isn't known, since our tests against measurement counted no such run."}, "notes": ["A direction in square brackets is a lattice vector's.", "The values leave out spin–orbit coupling.", "The remaining notes are on the crystal's structure and ground state.", "Er is calculated as trivalent, with its 4f electrons held in the core, so their moment and levels are left out. Its PAW file is pslibrary's, regenerated with an added f projector that was set by agreement with VASP.", "The ground state's values with spin–orbit coupling are our DFT code's without it, plus the changes that VASP finds in r²SCAN, since our DFT code can't add it with our PAW files that hold 4f electrons in the core."], "caution": "Some of these results are doubtful; see the notes after them.", "values": {"largest_r_pm_per_V": null, "largest_n3r_pm_per_V": null, "largest_n3r_over_the_permittivity_along_the_field_pm_per_V": null}, "structure": {"cell": {"a": 6.518}, "sites": [["Er", "4a", 0, 0, 0], ["Pd", "4c", 0.25, 0.25, 0.25], ["Sb", "4b", 0.5, 0.5, 0.5]], "relaxed_in": "r²SCAN", "starting_structure": "a calculated one from the Materials Project"}, "ground_state": {"method": "r²SCAN", "program": "our DFT code", "energy_above_hull_meV_per_atom": 0, "magnetic_order_without_4f_moments": "none"}, "notes_on_the_results": {"notes": ["This run failed a check, so its figures are only in these notes, as calculated, and aren't given as values. In r²SCAN the gap is only 0.27 eV, under our limit of 0.3 eV, below which a response of third order may be far off.", "The electrons' response keeps r²SCAN's own gap, which is about 0.3 eV on its k-mesh, though a mesh can miss the band edges. The cell is clamped, as above its acoustic resonances, so the part that a piezoelectric strain adds is left out.", "r in pm/V, with its electrons' and its ions' parts in brackets, and x, y and z along a, b and c: r₄₁ = +5.23 (+5.70, −0.47), and symmetry gives the rest.", "The largest coefficient for any polarisation of the light and direction of the field is 6.03 pm/V, for light polarised along [111] and a field along [111]. The clamped permittivity along that field is 18.2.", "Of that coefficient, taken as positive, the electrons give +6.58 pm/V and the ions −0.55. The ions' largest parts come from the vibrations at 150 cm⁻¹ (−0.96 pm/V, with its kinetic energy 67% on Pd and 30% on Sb) and 142 cm⁻¹ (+0.42 pm/V, with 54% on Er and 39% on Sb).", "The electrons' refractive index n at low frequency is 3.981. A field E changes the refractive index n by −n³rE/2.", "The product n³r reaches 381 pm/V, for about the same light and field as r.", "The ratio of n³r to the clamped permittivity along the field reaches 20.9 pm/V, for about the same light and field as r.", "The remaining notes are on the crystal's structure and ground state.", "Without spin–orbit coupling, a narrow gap in r²SCAN of a compound of Sb, Te, Hg or Tl can be too wide as well as too narrow."]}, "run_times": {"this_property": ["Our DFT code, r²SCAN DFPT Raman tensors and χ⁽²⁾ with their ground state (3 atoms, 5×5×5 k-mesh, 8×8×8 non-uniform k-mesh for the field's response in a reduced basis): 2.1 min on 16 vCPUs (AMD EPYC).", "Our DFT code, r²SCAN DFPT Γ-point phonons, permittivity and Born charges with their ground state (3 atoms, 7×7×7 k-mesh, 10×10×10 non-uniform k-mesh for the field's response in a reduced basis): 2.1 min on 4 vCPUs (AMD EPYC).", "Together these used 42 vCPU-minutes."]}}